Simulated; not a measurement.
{"formula": "LaAu2Sn2", "space_group": "P2_1/m", "property": "electric field gradients and quadrupole couplings", "method": {"name": "r²SCAN", "program": "dft", "known_error": "These runs use's own PAW data, which differ from the ground state's."}, "notes": ["The gradients are for atoms at rest. Vzz is the tensor's principal value of largest size. A coupling is the size of eQVzz/h, for the isotope's tabulated quadrupole moment Q (Stone, IAEA, INDC(NDS)-0833, 2021). A site's number counts its element's sites in the structure's order.", "Spin–orbit coupling is left out, which can move the gradients at and beside Au and Sn. In our tests it moved some heavy elements' by next to nothing, and Bi's in Bi₂Se₃ by over half."], "caution": "Some of these results are doubtful; see the notes after them.", "values": {"sites": {"La": {"Vzz_1e21_V_per_m2": 2.98, "asymmetry": 0.24, "isotope": "139La", "quadrupole_coupling_size_MHz": 14.9, "highest_NQR_line_MHz": 3.17}, "Au1": {"Vzz_1e21_V_per_m2": -6.46, "asymmetry": 0.08, "Vzz_axis": "at 23° to its shortest bond (to Sn)", "isotope": "197Au", "quadrupole_coupling_size_MHz": 85.5, "highest_NQR_line_MHz": 42.8}, "Au2": {"Vzz_1e21_V_per_m2": -7.06, "asymmetry": 0.67, "Vzz_axis": "at 60° to its shortest bond (to Sn)", "isotope": "197Au", "quadrupole_coupling_size_MHz": 93.4, "highest_NQR_line_MHz": 50.1}, "Sn1": {"Vzz_1e21_V_per_m2": 2.58, "asymmetry": 0.89}, "Sn2": {"Vzz_1e21_V_per_m2": -14.7, "asymmetry": 0.08}}}, "structure": {"cell": {"a": 4.692, "b": 4.7, "c": 11.116, "beta": 91.18}, "sites": [["La", "2e", 0.2433, 0.25, 0.2382], ["Au", "2e", 0.198, 0.25, 0.6377], ["Au", "2e", 0.8038, 0.25, 0.0058], ["Sn", "2e", 0.3009, 0.25, 0.8736], ["Sn", "2e", 0.7179, 0.25, 0.495]], "relaxed_in": "r²SCAN", "starting_structure": "a calculated one from the Alexandria database"}, "ground_state": {"method": "r²SCAN", "program": "dft", "energy_above_hull_meV_per_atom": 0, "magnetic_order": "none"}, "notes_on_the_results": {"notes": ["By Löwdin's projections in the DFT code, Au1's d orbitals hold 9.61 electrons, and dxy + dx²−y² − (dxz + dyz)/2 − dz² is +0.01, with z along the axis of Vzz; Au2's d orbitals hold 9.63 electrons, and dxy + dx²−y² − (dxz + dyz)/2 − dz² is +0.01, with z along the axis of Vzz. These counts move charge from anions to cations, so they compare only between sites with like neighbours, and to about 0.03 electron. A positive imbalance makes Vzz more positive, but uneven p orbitals, which aren't counted, often outweigh it.", "The gradient at Au1 and Au2 is less sure than the known error says. Those of linear gold(I) were 11 to 38% too small, and those of square-planar gold(III) up to 1.9 mm/s off, most of all where the measured one is near zero.", "At La, Sn1 and Sn2, a coarser mesh of k-points may change the gradient by up to a quarter, or by 0.04 × 10²¹ V/m² where it is small.", "Where the asymmetry is near 1, Vzz's sign and axis say little."]}, "run_times": {"this_property": ["r²SCAN single point with electric field gradients (10 atoms, 1,620 k-points): 3.2 min on 16 vCPUs (Intel Xeon).", "r²SCAN single point with electric field gradients on a coarser k-mesh as a check (10 atoms, 756 k-points): 1.8 min on 4 vCPUs (Intel Xeon).", "r²SCAN single point (10 atoms, 384 k-points): 22 s on 16 vCPUs (AMD EPYC).", "Together these used 64 vCPU-minutes."]}}